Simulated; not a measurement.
{"formula": "C12H34N2Nd2O26P4", "space_group": "P-1", "property": "orbital make-up of the electronic states", "method": {"name": "r²SCAN+rVV10, with Löwdin's projections of the states", "program": "our DFT code", "known_error": "In our tests on 61 crystals, our DFT code and VASP agreed within 0.05 eV on a centre and 1 point on a share nine times in ten, but another choice of orbitals often changes a share by 10 to 60% of itself, and typically moves a centre by 0.1 eV, or by 0.3 for an early metal's d and 0.7 for a metal's p."}, "notes": ["Our DFT code projects the states on free atoms' orbitals, made orthogonal by Löwdin's method, and our own script averages over energy, so counts and shares are approximate.", "A shell's centre is the mean energy of the middle 80% of its filled states, over all its element's atoms, and its marks are the means around their 10% and 90% points. Its count includes its share of the bonds, so a formally empty shell has one too.", "What a shell has below the lowest energy that is counted, as in the 2s bands of N, O and F, is left out, so its count can be short.", "Energies are from the valence-band top, and states are counted down to −12 eV. A shell may have gaps between its marks, so its centre is a mean and needn't be a level. Weight in a distant band can pull a mark far out, and the centre too.", "The shares of the highest filled and the lowest empty state are means over any states that are degenerate with them. Those within 0.3 eV can differ, since a flatter band nearby can outweigh that state.", "The rest of the states lies in shells that aren't named, such as most elements' outer s, or in no orbital, as between the atoms. Most metals' empty p shells aren't projected on, so their neighbours' counts and shares take in part of that weight.", "The d shell of Nd is wide enough to take in part of the neighbours' states, so its weight in the filled states can be too high.", "The remaining notes are on the crystal's structure and ground state.", "Nd is calculated as trivalent, with its 4f electrons held in the core, so their moment and levels are left out. Its PAW file is pslibrary's, regenerated with an added f projector that was set by agreement with VASP.", "The gap in r²SCAN+rVV10 is usually too narrow, but the 4f levels that are left out, above all Pr's and Tb's, can really lie inside a wide gap, and make the real one narrower still."], "structure": {"cell": {"a": 9.352, "b": 9.659, "c": 9.68, "alpha": 106.56, "beta": 98.91, "gamma": 110.54}, "sites": [["N", "2i", 0.2413, 0.3333, 0.1877], ["H", "2i", 0.0476, 0.1125, 0.1208], ["H", "2i", 0.1122, 0.2387, 0.9605], ["H", "2i", 0.1586, 0.1879, 0.3088], ["H", "2i", 0.1724, 0.3901, 0.2318], ["H", "2i", 0.2571, 0.9034, 0.9126], ["H", "2i", 0.2366, 0.6641, 0.8197], ["H", "2i", 0.3186, 0.2914, -0.0088], ["H", "2i", 0.3264, 0.4717, 0.4869], ["H", "2i", 0.3514, 0.0678, 0.6635], ["H", "2i", 0.383, 0.7961, 0.8008], ["H", "2i", 0.3994, 0.3233, 0.4548], ["H", "2i", 0.4348, 0.8246, 0.5608], ["H", "2i", 0.441, 0.8263, 0.399], ["H", "2i", 0.4373, 0.5519, 0.2862], ["H", "2i", 0.4757, 0.724, 0.1304], ["H", "2i", 0.486, 0.386, 0.2414], ["H", "2i", 0.4942, 0.0399, 0.7472], ["Nd", "2i", 0.0901, 0.7267, 0.316], ["C", "2i", 0.0313, 0.4436, 0.4529], ["C", "2i", 0.0831, 0.0414, 0.5586], ["C", "2i", 0.1692, 0.1713, 0.1951], ["C", "2i", 0.2302, 0.3284, 0.0304], ["C", "2i", 0.4074, 0.4334, 0.2895], ["C", "2i", 0.4184, 0.4394, 0.4488], ["P", "2i", 0.2486, 0.5174, 0.0138], ["P", "2i", 0.2641, 0.0349, 0.148], ["O", "2i", 0.0304, 0.3285, 0.4873], ["O", "2i", 0.0807, 0.4796, 0.3489], ["O", "2i", 0.1069, 0.1544, 0.6738], ["O", "2i", 0.1606, 0.4767, 0.853], ["O", "2i", 0.1591, 0.8913, 0.1738], ["O", "2i", 0.183, 0.9861, 0.5262], ["O", "2i", 0.1896, 0.5948, 0.1358], ["O", "2i", 0.246, 1.0018, 0.9767], ["O", "2i", 0.2718, 0.7641, 0.8021], ["O", "2i", 0.369, 0.7909, 0.4588], ["O", "2i", 0.4291, 0.6229, 0.0385], ["O", "2i", 0.4372, 0.1087, 0.2396], ["O", "2i", 0.4638, 0.1214, 0.7271]], "relaxed_in": "r²SCAN+rVV10", "starting_structure": "a measured one from the Crystallography Open Database"}, "values": {"filled_shells": {"N 2p": {"electrons_per_atom": 3.1, "centre_eV": -6.49, "lower_mark_eV": -9.8, "upper_mark_eV": -2.8}, "H 1s": {"electrons_per_atom": 0.5, "centre_eV": -5.67, "lower_mark_eV": -9.1, "upper_mark_eV": -2.5}, "Nd 5d": {"electrons_per_atom": 1.1, "centre_eV": -3.71, "lower_mark_eV": -6.8, "upper_mark_eV": -1.0}, "C 2p": {"electrons_per_atom": 2.7, "centre_eV": -4.86, "lower_mark_eV": -8.9, "upper_mark_eV": -1.9}, "P 3p": {"electrons_per_atom": 1.3, "centre_eV": -5.07, "lower_mark_eV": -8.4, "upper_mark_eV": -2.9}, "O 2p": {"electrons_per_atom": 4.9, "centre_eV": -3.02, "lower_mark_eV": -7.1, "upper_mark_eV": -0.7}}, "shares_within_0.3_eV_of_the_valence_band_top_percent": {"O 2p": 79, "C 2p": 10, "H 1s": 1, "Nd 5d": 1, "N 2p": 1, "the rest": 8}, "shares_within_0.3_eV_of_the_conduction_band_bottom_percent": {"C 2p": 46, "O 2p": 45, "Nd 5d": 3, "the rest": 4}, "shares_of_the_highest_filled_state_percent": {"O 2p": 81, "C 2p": 9, "Nd 5d": 1, "H 1s": 1, "the rest": 8}, "shares_of_the_lowest_empty_state_percent": {"C 2p": 47, "O 2p": 44, "Nd 5d": 5, "the rest": 4}}, "ground_state": {"method": "r²SCAN+rVV10", "program": "our DFT code", "energy_above_hull_meV_per_atom": 138, "magnetic_order_without_4f_moments": "none"}, "run_times": {"this_property": ["Our DFT code, r²SCAN+rVV10 single point with density of states (80 atoms, 3×3×3 k-mesh, 7×7×7 k-mesh for the density of states): 7.8 min on 16 vCPUs (AMD EPYC)."]}}